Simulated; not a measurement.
{"formula": "MnSnS4", "space_group": "P2/m", "property": "magnetic ground state among collinear orders", "method": {"name": "r²SCAN+rVV10", "program": "dft", "known_error": "On insulators without a U in our tests, it told rightly whether a magnet has a net moment or is an antiferromagnet in 124 of 135, missed measured ordered moments by 0.4 μB on average, and gave an order to 9 of 22 that really have none. Its competing phases and elements may have used one too. Put on one zero, their energies agreed within 0.13 meV per atom in nine of ten, but about one magnetic run in fifty ended in another state."}, "notes": ["The moments are spins alone, and a site's is that within a sphere whose radius is about 0.4 of its atom's shortest bond.", "A label such as S1 counts that element's sites, in the structure's order.", "The values with spin–orbit coupling rest on a further run, with no atom moved and the spins started along c. All the others leave it out.", "Without a U, the gap in r²SCAN+rVV10 of a compound with moments on an open d shell can be several times too narrow."], "caution": "Some of these results are doubtful; see the notes after them.", "structure": {"cell": {"a": 6.118, "b": 3.535, "c": 5.741, "beta": 90.24}, "sites": [["Mn", "1a", 0, 0, 0], ["Sn", "1e", 0.5, 0.5, 0], ["S", "2m", 0.3141, 0, 0.2472], ["S", "2n", 0.1447, 0.5, 0.7681]], "relaxed_in": "r²SCAN+rVV10", "starting_structure": "a calculated one from the Alexandria database"}, "values": {"magnetic_order": "antiferromagnetic", "kind_of_order_is_decided_in_this_method": true, "net_moment_μB_per_formula_unit": 0.0, "site_moments_μB": {"Mn": [3.1, -3.1], "S1": [0.05, -0.05], "S2": [0.11, -0.11]}, "with_spin_orbit": {"sizes_of_spin_moments_μB": {"Mn": 3.1}}, "without_it_on_the_same_k_points": {"sizes_of_spin_moments_μB": {"Mn": 3.1}}, "list_of_orders": [{"order": "the ground state's order (spins opposed in none of the Mn–Mn pairs at 3.53 Å, none at 5.74 Å and all at 6.13 Å)", "energy_meV_per_magnetic_atom": -6.3}, {"order": "spins opposed in none of the Mn–Mn pairs at 3.53 Å, half at 5.74 Å and all at 6.13 Å", "energy_meV_per_magnetic_atom": -5.5}, {"order": "spins opposed in none of the Mn–Mn pairs at 3.53 Å, all at 5.74 Å and all at 6.13 Å", "energy_meV_per_magnetic_atom": -4.8}, {"order": "parallel spins", "energy_meV_per_magnetic_atom": 0}, {"order": "spins opposed in all of the Mn–Mn pairs at 3.53 Å, all at 5.74 Å and all at 6.13 Å", "energy_meV_per_magnetic_atom": 35}]}, "ground_state": {"method": "r²SCAN+rVV10", "program": "dft", "energy_above_hull_meV_per_atom": 46}, "notes_on_the_results": {"notes": ["By their coarse meshes of k-points, the list's energies can be several meV off.", "Spins are parallel out to 5.74 Å, and opposed in all of the Mn–Mn pairs at 6.12 Å and in none at 6.74 Å. The spins form alternating (100) layers, 6.1 Å apart.", "This is the lowest state found from 14 collinear starts. The list's distances and energies, per Mn, are from rougher runs with fewer k-points, on the structure relaxed from parallel spins. With the two compared states relaxed and with the full k-points, this state lies 6.4 meV per Mn below parallel spins. The list leaves out further states, from +2.9 up. In the list, the state at 0 is a metal."]}}